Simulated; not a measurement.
{"formula": "MoCrC", "space_group": "P2_1/c", "property": "magnetic ground state among collinear orders", "method": {"name": "r²SCAN", "program": "dft", "known_error": "On metals of V to Ni other than oxides and halides in our tests, it told rightly whether a magnet has a net moment or is an antiferromagnet in 82 of 96, made strong magnets' net moments 14% too large on average, and gave moments to 13 of 22 that have no magnetic order. Its competing phases and elements may have used one too. Put on one zero, their energies agreed within 0.13 meV per atom in nine of ten, but about one magnetic run in fifty ended in another state."}, "notes": ["The moments are spins alone, and a site's is that within a sphere whose radius is about 0.4 of its atom's shortest bond.", "r²SCAN puts the magnetic metals Cr, Fe and Co too low in energy beside many of their compounds, so one that has been made can seem unstable, most of all where that element is among its competing phases.", "r²SCAN can give a metal moments that are too large, or that the real one lacks, and can choose the wrong order."], "caution": "Some of these results are doubtful; see the notes after them.", "values": {"magnetic_order": "antiferromagnetic", "kind_of_order_is_decided_in_this_method": true, "net_moment_μB_per_formula_unit": 0.0, "site_moments_μB": {"Cr": [1.87, -1.87], "C": [0.04, -0.04]}, "list_of_orders": [{"order": "the ground state's order (spins opposed in all of the Cr–Cr pairs at 2.76 Å, all at 2.84 Å and all at 2.99 Å)", "energy_meV_per_magnetic_atom": -123}, {"order": "spins opposed in none of the Cr–Cr pairs at 2.76 Å, all at 2.84 Å and all at 2.99 Å", "energy_meV_per_magnetic_atom": -94}, {"order": "spins opposed in none of the Cr–Cr pairs at 2.76 Å, none at 2.84 Å and all at 2.99 Å", "energy_meV_per_magnetic_atom": -91}, {"order": "spins opposed in none of the Cr–Cr pairs at 2.76 Å, all at 2.84 Å and none at 2.99 Å", "energy_meV_per_magnetic_atom": -57}, {"order": "parallel spins (1.3 μB on Cr)", "energy_meV_per_magnetic_atom": 0}]}, "structure": {"cell": {"a": 4.638, "b": 5.109, "c": 7.344, "beta": 127.35}, "sites": [["Mo", "4e", 0.1201, 0.0777, 0.3819], ["Cr", "4e", 0.3677, 0.5747, 0.6175], ["C", "4e", 0.3796, 0.7511, 0.3731]], "relaxed_in": "r²SCAN", "starting_structure": "a calculated one from the Alexandria database"}, "ground_state": {"method": "r²SCAN", "program": "dft", "energy_above_hull_meV_per_atom": 66}, "notes_on_the_results": {"notes": ["By their coarse meshes of k-points, the list's energies can be several meV off.", "Spins are opposed in all of the Cr–Cr pairs at 2.76 Å and in all at 2.84 Å. The spins form alternating (001) layers, 1.4 to 1.5 Å apart.", "This is the lowest state found from 28 collinear starts. The list's distances and energies, per Cr, are from rougher runs with fewer k-points, on one structure close to the final one. With the two compared states relaxed and with the full k-points, this state lies 89 meV per Cr below parallel spins. The list leaves out further states, from −54 up."]}}